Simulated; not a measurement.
{"formula": "Ca2NiIr3Ge4", "space_group": "P-4m2", "property": "magnetic moments under pressure", "method": {"name": "r²SCAN, from cells of slightly less and more volume with the shape and atoms relaxed, at 0 K", "program": "dft", "known_error": "In our tests of r²SCAN on three strongly magnetic metals, the net moment's fall with pressure was within 12% of the measured one in two of them, but three times too small in YFe₂, and in 29 crystals whose d ln m/d ln V was 1 or more, another meta-GGA found no magnetic order in half, and typically differed by a factor of two in the rest."}, "notes": ["The values leave out spin–orbit coupling."], "caution": "Some of these results are doubtful; see the notes after them.", "structure": {"cell": {"a": 4.165, "c": 10.195}, "sites": [["Ca", "2g", 0, 0.5, 0.2481], ["Ni", "1a", 0, 0, 0], ["Ir", "1b", 0.5, 0.5, 0], ["Ir", "2g", 0, 0.5, 0.6316], ["Ge", "1c", 0.5, 0.5, 0.5], ["Ge", "1d", 0, 0, 0.5], ["Ge", "2g", 0, 0.5, 0.8738]], "relaxed_in": "r²SCAN", "starting_structure": "a calculated one from the Alexandria database"}, "values": {"log_moment_slope_with_log_volume": null, "hydrostatic_bulk_modulus_GPa": 132}, "ground_state": {"method": "r²SCAN", "program": "dft", "energy_above_hull_meV_per_atom": 69, "magnetic_order": "ferromagnetic", "kind_of_order_is_decided_in_this_method": false}, "notes_on_the_results": {"notes": ["With 2% less and more volume (steps of 0.02 in ln V), and the shape and atoms relaxed, in the same magnetic order, the pressure changes by +2.73 and −2.54 GPa, which is a bulk modulus of 132 GPa. Each 1% of volume changes a by 0.45% and c by 0.09%.", "The integral of the spin density's size, which is 0.06 μB per atom, changes by −13.75% when squeezed and by +7.33% when stretched. Those make no single slope, as where the spin state changes. The squeezed side alone gives a d ln m/d ln V of 6.88 and the stretched side 3.66, and neither counts as a result.", "The remaining notes are on the crystal's structure and ground state.", "The magnetic order is undecided, since the lowest states are too close to rank with confidence. DFT often gives a metal weak moments that the real one lacks, so this one's may not be real."]}, "run_times": {"this_property": ["r²SCAN relaxation in a fixed cell, 7 runs (10 atoms, 486 k-points, spin-polarised): from 20 s (1 step) to 59 s (2 steps) on 16 vCPUs, summing to 4.1 min."]}}